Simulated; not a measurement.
{"series": "Permittivity and gap: rock-salt MgO with n times 2 Ga for Mg and 1 Mg vacancy, in the lowest arrangement found, stress-free", "what_changes": "the share", "about": "These values are gathered from the members' own records, and the series may have further members that aren't given here. A pair of members is compared in the methods that have both. The methods disagree on it if two put it in opposite orders, each by more than any stated margin, and it's otherwise too close to tell if one is within that margin. Signs are counted likewise. A percentage is null where the mean size is within the margin. Agreement between methods doesn't show that they're right.", "quantities": [{"quantity": "1000 over the mean static permittivity", "methods_and_checks": [{"for": ["n = 0"], "about": "DFT in VASP at 0 K, in small ordered cells, from structures that the learned potential PET-MAD proposed. Each functional has its own relaxations. Of the checks against measurements that bear on such cells, r²SCAN+rVV10 passed 2 and missed none, as the members' records say. Measured films of about Mg₁₃Be₃O₁₆ have a permittivity of 18 (Lee and others), nearly twice MgO's, which this method misses: r²SCAN+rVV10 gives about 9.6, against MgO's 9.5."}, {"for": ["n = 1 in 16 formula units, Mg₁₃Ga₂O₁₆", "n = 2 in 16 formula units, Mg₁₀Ga₄O₁₆"], "about": "DFT in VASP at 0 K, in small ordered cells, from structures that the learned potential PET-MAD proposed. Each functional has its own relaxations. Of the checks against measurements that bear on such cells, r²SCAN+rVV10 passed 2 and missed 1, as the members' records say. It missed the check of changes with doping and alloying. A doped cell is one arrangement in one shape of cell, either of which can decide the sign of a change. Measured films of about Mg₁₃Be₃O₁₆ have a permittivity of 18 (Lee and others), nearly twice MgO's, which this method misses: r²SCAN+rVV10 gives about 9.6, against MgO's 9.5."}], "members": [{"member": "n = 0", "r²SCAN+rVV10": 105.7, "PBEsol": 99.1, "LDA": 106.3}, {"member": "n = 1 in 16 formula units, Mg₁₃Ga₂O₁₆", "r²SCAN+rVV10": 89.2, "PBEsol": 81.3, "LDA": 88.9}, {"member": "n = 2 in 16 formula units, Mg₁₀Ga₄O₁₆", "note": "As the cell repeats, its added Ga atoms form endless rows of sites under 4 Å apart.", "r²SCAN+rVV10": 73.1, "PBEsol": 63.1, "LDA": 71.9}], "agreement": {"margin": 0.8, "all methods": {"on_each_member's_sign": {"agree": 3, "disagree": 0}, "on_each_pair's_order": {"agree": 3, "disagree": 0}}, "PBEsol against r²SCAN+rVV10": {"on_each_member's_sign": {"agree": 3, "disagree": 0}, "on_each_pair's_order": {"agree": 3, "disagree": 0}, "mean_difference": -8.17, "mean_absolute_difference_as_percent_of_the_mean_size": 9.1, "mean_absolute_difference_in_changes_between_members_as_percent_of_their_mean_size": 10.4}, "LDA against r²SCAN+rVV10": {"on_each_member's_sign": {"agree": 3, "disagree": 0}, "on_each_pair's_order": {"agree": 3, "disagree": 0}, "mean_difference": -0.3, "mean_absolute_difference_as_percent_of_the_mean_size": 0.8, "mean_absolute_difference_in_changes_between_members_as_percent_of_their_mean_size": 5.5}}}, {"quantity": "the permittivity between fields of ±1 MV/cm along the most polarisable axis", "methods_and_checks": [{"for": ["n = 0"], "about": "DFT in VASP at 0 K, in small ordered cells, from structures that the learned potential PET-MAD proposed. Each functional has its own relaxations. For such cells it has no check against measurements."}, {"for": ["n = 1 in 16 formula units, Mg₁₃Ga₂O₁₆", "n = 2 in 16 formula units, Mg₁₀Ga₄O₁₆"], "about": "DFT in VASP at 0 K, in small ordered cells, from structures that the learned potential PET-MAD proposed. Each functional has its own relaxations. For such cells it has no check against measurements. A doped cell is one arrangement in one shape of cell, either of which can decide the sign of a change."}], "members": [{"member": "n = 0", "r²SCAN+rVV10": 9.47, "PBEsol": 10.1, "LDA": 9.4}, {"member": "n = 1 in 16 formula units, Mg₁₃Ga₂O₁₆", "r²SCAN+rVV10": 13.7, "PBEsol": 15.7, "LDA": 13.9}, {"member": "n = 2 in 16 formula units, Mg₁₀Ga₄O₁₆", "note": "As the cell repeats, its added Ga atoms form endless rows of sites under 4 Å apart.", "r²SCAN+rVV10": 20.5, "PBEsol": 24.9, "LDA": 20.5}], "agreement": {"margin": 0.6, "all methods": {"on_each_member's_sign": {"agree": 3, "disagree": 0}, "on_each_pair's_order": {"agree": 3, "disagree": 0}}, "PBEsol against r²SCAN+rVV10": {"on_each_member's_sign": {"agree": 3, "disagree": 0}, "on_each_pair's_order": {"agree": 3, "disagree": 0}, "mean_difference": 2.34, "mean_absolute_difference_as_percent_of_the_mean_size": 16.1, "mean_absolute_difference_in_changes_between_members_as_percent_of_their_mean_size": 34.2}, "LDA against r²SCAN+rVV10": {"on_each_member's_sign": {"agree": 3, "disagree": 0}, "on_each_pair's_order": {"agree": 3, "disagree": 0}, "mean_difference": 0.0433, "mean_absolute_difference_as_percent_of_the_mean_size": 0.6, "mean_absolute_difference_in_changes_between_members_as_percent_of_their_mean_size": 2.4}}}, {"quantity": "the gap, in eV", "methods_and_checks": [{"for": ["n = 0"], "about": "DFT in VASP at 0 K, in small ordered cells, from structures that the learned potential PET-MAD proposed. Each functional has its own relaxations, but for the hybrids and any G₀W₀, which are on the r²SCAN+rVV10 structures. Of the checks against measurements that bear on such cells, HSE06 passed 1 and missed none, as the members' records say."}, {"for": ["n = 1 in 16 formula units, Mg₁₃Ga₂O₁₆", "n = 2 in 16 formula units, Mg₁₀Ga₄O₁₆"], "about": "DFT in VASP at 0 K, in small ordered cells, from structures that the learned potential PET-MAD proposed. Each functional has its own relaxations, but for the hybrids and any G₀W₀, which are on the r²SCAN+rVV10 structures. Of the checks against measurements that bear on such cells, HSE06 passed 1 and missed none, as the members' records say. A doped cell is one arrangement in one shape of cell, either of which can decide the sign of a change."}], "members": [{"member": "n = 0", "r²SCAN+rVV10": 5.75, "PBEsol": 4.65, "LDA": 5.04, "HSE06": 6.66, "dielectric-dependent hybrid": 8.11, "G₀W₀": 7.8}, {"member": "n = 1 in 16 formula units, Mg₁₃Ga₂O₁₆", "r²SCAN+rVV10": 4.9, "PBEsol": 3.98, "LDA": 4.3, "HSE06": 5.97, "dielectric-dependent hybrid": 7.25}, {"member": "n = 2 in 16 formula units, Mg₁₀Ga₄O₁₆", "note": "As the cell repeats, its added Ga atoms form endless rows of sites under 4 Å apart.", "r²SCAN+rVV10": 4.47, "PBEsol": 3.61, "LDA": 3.89, "HSE06": 5.57, "dielectric-dependent hybrid": 6.71}], "agreement": {"margin": 0.02, "all methods": {"on_each_member's_sign": {"agree": 3, "disagree": 0}, "on_each_pair's_order": {"agree": 3, "disagree": 0}}, "PBEsol against r²SCAN+rVV10": {"on_each_member's_sign": {"agree": 3, "disagree": 0}, "on_each_pair's_order": {"agree": 3, "disagree": 0}, "mean_difference": -0.96, "mean_absolute_difference_as_percent_of_the_mean_size": 19.0, "mean_absolute_difference_in_changes_between_members_as_percent_of_their_mean_size": 18.7}, "LDA against r²SCAN+rVV10": {"on_each_member's_sign": {"agree": 3, "disagree": 0}, "on_each_pair's_order": {"agree": 3, "disagree": 0}, "mean_difference": -0.63, "mean_absolute_difference_as_percent_of_the_mean_size": 12.5, "mean_absolute_difference_in_changes_between_members_as_percent_of_their_mean_size": 10.2}, "HSE06 against r²SCAN+rVV10": {"on_each_member's_sign": {"agree": 3, "disagree": 0}, "on_each_pair's_order": {"agree": 3, "disagree": 0}, "mean_difference": 1.03, "mean_absolute_difference_as_percent_of_the_mean_size": 20.4, "mean_absolute_difference_in_changes_between_members_as_percent_of_their_mean_size": 14.8}, "dielectric-dependent hybrid against r²SCAN+rVV10": {"on_each_member's_sign": {"agree": 3, "disagree": 0}, "on_each_pair's_order": {"agree": 3, "disagree": 0}, "mean_difference": 2.32, "mean_absolute_difference_as_percent_of_the_mean_size": 46.0, "mean_absolute_difference_in_changes_between_members_as_percent_of_their_mean_size": 9.4}}}]}